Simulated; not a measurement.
{"formula": "BaPrCuTe3", "space_group": "Cmcm", "property": "refractive index and optical absorption", "method": {"name": "r²SCAN+rVV10 by independent particles, moved to HSE06's gap, without excitons, local fields, phonons or spin–orbit coupling", "program": "our DFT code", "known_error": "We have no test with 4f electrons held in the core, and in our tests on 54 other crystals with direct gaps over 1.2 eV, it missed the refractive index measured below the gap by 3% on average."}, "notes": ["If p, d or f levels of Te form a band edge, spin–orbit coupling mixes them, which can brighten a weak or forbidden transition, though not one that parity forbids, and can shrink the spread between polarisations. The 4f electrons of Pr are held in the core, so every transition from or to them is missing, and the real crystal can absorb light below these onsets.", "The onsets share the error of HSE06's gap. In our tests on 80 compounds of Cu or Ag, HSE06 missed the measured gap by 0.35 eV on average, and was usually too narrow.", "Coordinates of k are in the reciprocal axes of the conventional cell.", "The remaining notes are on the crystal's structure and ground state.", "Pr is calculated as trivalent, with its 4f electrons held in the core, so their moment and levels are left out. Its PAW file is pslibrary's, regenerated with an added f projector that was set by agreement with VASP.", "r²SCAN+rVV10 puts Cu's and Ag's filled d levels too high, so such a compound's gap is typically 0.6 to 1.1 eV too narrow, and can close.", "With spin–orbit coupling a gap in r²SCAN+rVV10 is usually too narrow, so it needn't be nearer the real one than the gap without.", "The ground state's values with spin–orbit coupling are our DFT code's without it, plus the changes that VASP finds in r²SCAN, since our DFT code can't add it with our PAW files that hold 4f electrons in the core."], "caution": "Some of these results are doubtful; see the notes after them.", "values": {"refractive_index_at_long_wavelengths": 2.85, "electronic_permittivity": 8.13, "refractive_index_at_589_nm": 3.26, "refractive_index_at_589_nm_by_polarisation": {"along a": 3.3, "along b": 3.1, "along c": 3.39}, "birefringence_at_long_wavelengths": 0.112, "birefringence_at_589_nm": 0.287, "abbe_number": null, "onset_of_direct_absorption_at_1_per_μm_eV": 1.73, "onset_above_band_gap_eV": 0.6, "onset_of_direct_absorption_at_10_per_μm_eV": 2.75, "direct_absorption_at_589_nm_per_μm": 3.6, "efficiency_of_an_ideal_solar_cell_0.5_μm_thick_by_direct_absorption_percent": 17.4}, "structure": {"cell": {"a": 4.486, "b": 14.842, "c": 11.722}, "sites": [["Ba", "4c", 0, 0.2522, 0.25], ["Pr", "4a", 0, 0, 0], ["Cu", "4c", 0, 0.5332, 0.25], ["Te", "4c", 0, 0.9294, 0.25], ["Te", "8f", 0, 0.3589, 0.5695]], "relaxed_in": "r²SCAN+rVV10", "starting_structure": "a calculated one from the Materials Project"}, "ground_state": {"method": "r²SCAN+rVV10", "program": "our DFT code", "energy_above_hull_meV_per_atom": 0, "magnetic_order_without_4f_moments": "none"}, "notes_on_the_results": {"notes": ["Every transition is moved up by 0.41 eV, which makes the least direct gap 1.42 eV, as in HSE06. The band gap in HSE06 is 1.13 eV, and without phonons nothing is absorbed between the two.", "The transition across r²SCAN+rVV10's least direct gap, at the zone-boundary point k = (0, 1, 0), is forbidden or nearly so: its Kane energy 2|p|²/m is under 0.01 eV. The first transition at that point whose mean Kane energy is 1 eV or more lies 1.30 eV higher.", "Direct absorption that is under 1 per μm, but can still matter in a thick piece, begins at the least direct gap of 1.42 eV.", "Some polarisation reaches 1 per μm at 1.56 eV, and at 2.12 eV all of them do, a spread of 0.56 eV. By axis, it is first reached at 1.56 eV along a, 1.74 eV along b and 2.12 eV along c.", "Up to 8 eV, the mean ε₂, smoothed by 0.1 eV, has peaks of 14 at 3.2 eV and 9.7 at 5.2 eV.", "Light of 589 nm lies above the direct gap, so the index there is the real part of a complex one, which we haven't tested and which can change fast with the wavelength. The mean index rises by 0.3648 from 656 to 486 nm, for an Abbe number of 6.2, which doesn't count, since the crystal absorbs at or near those wavelengths.", "Sunlight (AM1.5G) offers 43.6 mA/cm² above the band gap of 1.13 eV, of which a film 500 nm thick on a mirror, with no reflection at its front, absorbs 23.2 by direct transitions. With only the radiative loss of a perfect absorber with that gap, a film's efficiency would be 17.4%.", "Spin–orbit coupling, which is left out, narrows the least direct gap by an estimated 0.14 eV, and may move the onsets by as much.", "The remaining notes are on the crystal's structure and ground state.", "The ground state's band edges weren't searched for again with spin–orbit coupling, so its gap with that may be too wide."]}, "run_times": {"this_property": ["Our DFT code, HSE06 single point with band energies (12 atoms, 48 k-points, bands at 1 k-point): 2.2 min on 32 vCPUs (Intel Xeon).", "Our DFT code, HSE06 single point (12 atoms, 48 k-points): 2.2 min on 32 vCPUs (Intel Xeon).", "Our DFT code, r²SCAN+rVV10 single point with independent-particle optics (12 atoms, 96 k-points, 176 bands, k·p interpolation between the k-points): 4.2 min on 4 vCPUs (Intel Xeon).", "Our DFT code, r²SCAN+rVV10 single point with independent-particle optics (12 atoms, 96 k-points, 1 k-point for the optics, 40 empty bands): 2.0 min on 4 vCPUs (Intel Xeon).", "Together these used 2.8 vCPU-hours."]}}